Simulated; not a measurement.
{"formula": "U2H2I3Br", "space_group": "P3m1", "property": "magnetic ground state among collinear orders", "method": {"name": "r²SCAN+rVV10", "program": "dft", "known_error": "On compounds of Ce, Yb and the actinides in our tests, it told rightly whether a magnet has a net moment or is an antiferromagnet in 29 of 41, and gave moments to 30 of 43 that have no magnetic order. Its competing phases and elements may have used any of our builds. Put on one zero, their energies agreed within 0.13 meV per atom in nine of ten, but about one magnetic run in fifty ended in another state."}, "notes": ["The moments are spins alone, and a site's is that within a sphere whose radius is about 0.4 of its atom's shortest bond.", "A label such as U1 counts that element's sites, in the structure's order.", "The values with spin–orbit coupling rest on a further run, with no atom moved and the spins started along c. All the others leave it out. A small change in an actinide's spin doesn't show that the coupling matters little.", "A partly filled 5f shell has several states in r²SCAN, and a calculation can end in one that is up to 0.1 eV per atom above the lowest, with another gap and another ranking of the magnetic orders.", "The moments on uranium are the spins alone, without the orbital moment, which opposes the spin and is usually as large or larger. The real moments on uranium, and their order, may be quite different, or they may vanish.", "r²SCAN puts the filled 5f levels of uranium too high and the empty ones too low, so the real gap may be much wider than r²SCAN's, as it was by 1.5 to 2 eV in our tests of three dioxides.", "The nearest spins form triangles, whose three spins can't all be opposed. So a non-collinear order, which this search leaves out, may be lower."], "caution": "Some of these results are doubtful; see the notes after them.", "values": {"magnetic_order": "ferrimagnetic", "kind_of_order_is_decided_in_this_method": true, "net_moment_μB_per_formula_unit": 0.0, "site_moments_μB": {"U1": [2.33, -2.33], "U2": [2.36, -2.36]}, "with_spin_orbit": {"sizes_of_spin_moments_μB": {"U": 2.22}}, "without_it_on_the_same_k_points": {"sizes_of_spin_moments_μB": {"U": 2.35}}, "list_of_orders_from_another_structure_or_filling": [{"order": "spins opposed in 2/3 of the U1–U1 pairs at 4.07 Å, none of the U2–U2 pairs at 4.07 Å, half of the U1–U2 pairs at 7.36 Å and half at 7.82 Å", "energy_meV_per_magnetic_atom": -14.4}, {"order": "the ground state's order (spins opposed in 2/3 of the U1–U1 pairs at 4.07 Å, 2/3 of the U2–U2 pairs at 4.07 Å, none of the U1–U2 pairs at 7.36 Å and all at 7.82 Å)", "energy_meV_per_magnetic_atom": -11.7}, {"order": "spins opposed in 2/3 of the U1–U1 pairs at 4.07 Å, 2/3 of the U2–U2 pairs at 4.07 Å, all of the U1–U2 pairs at 7.36 Å and all at 7.82 Å", "energy_meV_per_magnetic_atom": -11.7}, {"order": "parallel spins", "energy_meV_per_magnetic_atom": 0}]}, "structure": {"cell": {"a": 4.067, "c": 15.169}, "sites": [["U", "1a", 0, 0, 0], ["U", "1a", 0, 0, 0.4854], ["H", "1b", "1/3", "2/3", 0.4876], ["H", "1c", "2/3", "1/3", 0.9999], ["I", "1b", "1/3", "2/3", 0.1441], ["I", "1b", "1/3", "2/3", 0.8559], ["I", "1c", "2/3", "1/3", 0.6294], ["Br", "1c", "2/3", "1/3", 0.3587]], "relaxed_in": "r²SCAN+rVV10", "starting_structure": "a calculated one from the Open Quantum Materials Database"}, "ground_state": {"method": "r²SCAN+rVV10", "program": "dft", "energy_above_hull_meV_per_atom": 1}, "notes_on_the_results": {"notes": ["By their coarse meshes of k-points, the list's energies can be several meV off.", "The runs in the list of orders had another structure, spin state or filling of the orbitals than the ground state, so their energies don't measure the coupling of its spins.", "Its opposed U moments are equal, as in an antiferromagnet, and it counts as ferrimagnetic only because the cell that was calculated lacks the symmetry that relates their sites in the structure that is given. Spins are opposed in 2/3 of the U1–U1 pairs at 4.07 Å and in 2/3 of the U2–U2 pairs at 4.07 Å.", "This is the lowest state found from 11 collinear starts. The list's distances and energies, per U, are from rougher runs with fewer k-points, on the structure to which parallel spins first relaxed. With the two compared states relaxed and with the full k-points, this state lies 2.9 meV per U below parallel spins. The order that is lowest in the list ends 2.4 meV per U above this one. The list leaves out further states, from −11.6 up.", "Parallel spins gain 317 meV per U by a distortion that changes the crystal's symmetry, to which an opposed order led, and the comparison allows for that. Much of that gain may come from another filling of the f orbitals, and not from the atoms' moves.", "In its magnetic order, a distortion shifts atoms by up to 0.02 Å, which is averaged out in the structure that is given."]}}